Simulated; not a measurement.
{"step": "CH3CH2C* → CH3CHC* + H*", "face": "Ni₂Al₃(10-11)", "about": "Part of a network of reactions for the thermal atomic layer deposition of Ni2Al3 on itself. The slab was cut from the crystal at rev-vdW-DF2's lattice (a = 4.023, c = 4.895 Å), and is 8.5 Å thick, with its lowest 56% of atoms held and Al outermost. In rev-vdW-DF2 it had the lowest surface energy of 27 endings of 9 low-index faces that aren't polar, each in its smallest cell, at chemical potentials midway between those of the film's equilibria with its two neighbouring solids. In rev-vdW-DF2's tests of this slab with Cl, CO and an adatom, a finer k-mesh than the energies' moved an energy of adsorption by up to 0.01 eV (0.9%), a wider cell (where the site was the same) by 0.01 eV (0.9%), and more held layers by 0.04 eV (2.9%), where the percentages are of those energies' mean size.", "method": "Plane-wave PAW DFT in our DFT code. rev-vdW-DF2 made the structures and vibrations, from starts that learned potentials proposed, and r²SCAN+rVV10, optB88-vdW and RPBE are single points on those structures. optB88-vdW is close kin to rev-vdW-DF2, so their agreement shows little, and RPBE has no dispersion, so it binds large fragments too weakly. A star marks what is adsorbed. Each fragment is alone in its cell on a clean face, where a film that grows is crowded and rough. Energies are electronic, with no zero-point energy unless they say so. The slab is Al60Ni30, with its lowest 50 atoms held, in a cell of 1.21 nm² by 25 Å, with a dipole correction. Its k-mesh is 2×2 shifted for structures and 3×3 for energies, which are extrapolated from a Gaussian smearing of 0.2 eV. Each energy had a search for lower electronic states. rev-vdW-DF2's also tested for a magnet, and the other methods have spin only where it found one. Wavenumbers are with the slab held still, so by the reduced mass the stretch of a bond to one of its atoms is too low, by up to about half where that atom is much the lighter. Reactants and products are each at their lowest found, and apart, from runs that aren't among those timed here. Atoms count as bonded within 1.22 times the sum of their covalent radii plus 0.1 Å, and hollows of different stacking aren't told apart.", "search": "The learned potential PET-MAD began 18 scans and 40 guesses with the bonds half made, and refined the lowest, which it also tried at 24 other places. Another learned potential climbed from 32 copies of the lowest tops. DFT tried 2 of the lowest paths, and a lower one may exist. Moves between sites and conformers are taken to be faster than the step. One calculator jumped between all these structures, which is the likely cause of any warning on its trajectory's energy.", "known_errors": ["Against 15 barriers of small molecules on Ru, Rh, Ir and NiAl, derived from measurements (three are those of functionals that match molecular beams, one of them RPBE), the mean absolute error was 0.41 eV (46% of the mean size) in rev-vdW-DF2, 0.50 (55%) in r²SCAN+rVV10, 0.35 (39%) in optB88-vdW and 0.16 (18%) in RPBE. On average rev-vdW-DF2 put the 7 from the gas 0.56 eV (77%) too low, the 5 splittings on the surface 0.29 eV (31%) too low and the 3 recombinations 0.28 eV (22%) too high. In rev-vdW-DF2, 29 differences between them of over 0.2 eV (0.87 on average) were 58% off, and 86% had the right sign. So rev-vdW-DF2 missed our pass mark (0.2 eV and 25%, with differences under 50% off and 85% right in sign). RPBE met it. Trends between faces are barely tested. No measured case had a halogen, a precursor or a large ligand, or was on Mo or a silicide.", "A random 162 steps were searched again on PET-MAD alone, about three times as hard and from another seed. In rev-vdW-DF2 its top was over 0.1 eV lower (about 14% of a typical barrier) in 24, and that much higher in 11. Only 10 of the lower ones were converged saddles that lead to the products, and those were at most 0.5 eV lower.", "As a test of the program alone, VASP made r²SCAN+rVV10 single points on the same structures for 1099 steps of smaller fragments without spin. Its barriers differed from our DFT code's by a mean 0.004 eV (0.6% of their mean size), and by at most 0.03."], "outcome": "The top is a saddle that was converged on DFT's forces, with a negative curvature along its mode. DFT relaxations from its two sides gave the structures before and after it. Those could stop at 0.05 eV/Å, so either may be a shelf and no true minimum.", "top_above_the_reactants_eV": {"rev-vdW-DF2": 1.11, "r²SCAN+rVV10": 1.19, "optB88-vdW": 1.1, "RPBE": 1.19, "range": "0.09 eV, 8% of their mean size (0.09 eV without RPBE)"}, "reaction_energy_eV": {"rev-vdW-DF2": 0.3, "r²SCAN+rVV10": 0.35, "optB88-vdW": 0.25, "RPBE": 0.35, "range": "0.10 eV, 32% of their mean size (0.10 eV without RPBE)", "signs": "agree"}, "rates": {"about": "By transition-state theory, at kT/h over the highest in free energy of the top and the two sides, with no tunnelling, diffusion or count of equivalent paths. Where two fragments meet, a constant is per site, and is to be multiplied by both coverages. The adsorbate's atoms vibrate harmonically on a rigid slab, with imaginary modes and those under 50 cm⁻¹ raised to that, which understates the entropy of what is loosely bound.", "°C": [200, 300, 400], "forward": {"rev-vdW-DF2_zero_point_change_to_the_top_eV": -0.18, "rev-vdW-DF2_prefactor_over_the_top_at_300_°C_per_s": "4.7e+12", "log10_rate_constant_per_s": {"rev-vdW-DF2": [2.7, 4.5, 5.8], "r²SCAN+rVV10": [1.8, 3.8, 5.2], "optB88-vdW": [2.7, 4.5, 5.8], "RPBE": [1.7, 3.7, 5.1], "range": [1.0, 0.8, 0.7], "range_without_RPBE": [0.9, 0.7, 0.6]}}, "backward": {"rev-vdW-DF2_zero_point_change_to_the_top_eV": -0.01, "rev-vdW-DF2_prefactor_over_the_top_at_300_°C_per_s": "1.4e+13", "log10_rate_constant_per_s": {"rev-vdW-DF2": [4.6, 6.1, 7.2], "r²SCAN+rVV10": [4.3, 5.9, 7.0], "optB88-vdW": [4.2, 5.8, 6.9], "RPBE": [4.2, 5.8, 6.9], "range": [0.4, 0.3, 0.3], "range_without_RPBE": [0.4, 0.3, 0.3]}}}, "in_rev-vdW-DF2": {"apart": {"CH3CH2C*": "C to 4 Al", "CH3CHC*": "C to 4 Al; C to 1 Al", "H*": "H to 1 Al"}, "along_the_path": {"before": {"eV_against_the_top_on_the_structures_mesh": -1.12, "parting_C2–H3_Å": 1.11, "bonded": "C to 4 Al"}, "top": {"eV_against_the_top_on_the_structures_mesh": 0.0, "parting_C2–H3_Å": 1.91, "bonded": "C to 4 Al; H to 1 Al"}, "after": {"eV_against_the_top_on_the_structures_mesh": -0.41, "parting_C2–H3_Å": 3.72, "bonded": "C to 4 Al; C to 1 Al; H to 1 Al"}}, "at_the_top": {"bonds_to_the_slab_Å": {"C1–Al(s)": [2.04, 2.11, 2.12, 2.27], "H3–Al(s)": [1.67]}, "own_bonds_Å": {"C1–C2": 1.42, "C2–H4": 1.1, "C2–C5": 1.5, "C5–H6": 1.1, "C5–H7": 1.1, "C5–H8": 1.11}, "bader_charge_e": -2.46, "bader_charges_e": {"C1": -1.94, "C2": -0.02, "H3": -0.58, "H4": 0.03, "C5": 0.02, "H6": -0.0, "H7": 0.02, "H8": 0.02}, "work_function_eV": {"clean": 3.87, "with_it": 3.56}, "largest_move_of_a_slab_atom_Å": 0.43, "wavenumbers_cm-1": "482i 96 117 165 241 261 336 439 538 590 839 950 1016 1070 1240 1340 1359 1411 1423 1568 2904 2952 2966 3016", "structure_Å": "C1 0.00 0.00 0.94; C2 0.27 0.50 2.24; H3 1.28 2.08 1.89; H4 -0.45 1.16 2.73; C5 1.28 -0.10 3.18; H6 2.18 -0.43 2.64; H7 1.56 0.59 3.98; H8 0.83 -1.01 3.64; Al(s) -1.53 1.03 -0.08; Al(s) 1.64 -0.88 -0.07; Al(s) 1.11 1.85 0.24; Al(s) -0.93 -1.57 0.04"}}, "run_times": ["a search for a fragment's poses with the learned potential PET-MAD (98 atoms): 414 s on 16 vCPUs (AMD EPYC).", "a search for a step's saddles with the learned potential PET-MAD (98 atoms): 801 s on 16 vCPUs (AMD EPYC).", "rev-vdW-DF2 search for a saddle and its ends in our DFT code, with the learned potential PET-MAD choosing the steps (98 atoms): 938 s on 16 vCPUs (AMD EPYC).", "rev-vdW-DF2 relaxation of a slab in our DFT code (90 atoms): 31 s on 16 vCPUs (AMD EPYC).", "rev-vdW-DF2 single point on a slab in our DFT code, with a search for lower electronic states, 3 runs (90 to 98 atoms): 43 to 650 s each on 16 vCPUs (AMD EPYC, Intel Xeon).", "r²SCAN+rVV10 single point on a slab in our DFT code, with a search for lower electronic states, 2 runs (90 to 98 atoms): 135 to 199 s each on 16 vCPUs (AMD EPYC, Intel Xeon).", "optB88-vdW single point on a slab in our DFT code, with a search for lower electronic states, 2 runs (90 to 98 atoms): 32 to 118 s each on 16 vCPUs (AMD EPYC, Intel Xeon).", "RPBE single point on a slab in our DFT code, with a search for lower electronic states, 2 runs (90 to 98 atoms): 42 to 134 s each on 16 vCPUs (AMD EPYC, Intel Xeon).", "searches for saddles and their ends with a learned potential, and not DFT (98 atoms): 12 s on one shared H100.", "rev-vdW-DF2 force constants of an adsorbate by finite differences in our DFT code, 2 runs (98 atoms): 291 to 771 s each on 16 vCPUs (AMD EPYC, Intel Xeon)."]}